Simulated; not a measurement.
{"formula": "RbMnO4", "space_group": "Pnma", "property": "infrared spectrum", "method": {"name": "r²SCAN, from the harmonic vibrations at Γ and the Born charges", "program": "dft", "known_error": "In our tests of r²SCAN on 200 measured infrared and Raman lines of 41 crystals, half of the frequencies were within 1.6% and nine in ten within 7%, soft ones worst, but no intensity was compared with a measurement."}, "notes": ["By symmetry, the optical modes are 11Ag + 7B1g + 11B2g + 7B3g, seen in Raman spectra alone; 10B1u + 6B2u + 10B3u, seen in infrared spectra alone; and 7Au, seen in neither.", "Only a few kinds of bond are examined in naming a mode's motion, so it may also stretch others.", "The lines are at their harmonic, transverse frequencies. Stability away from Γ wasn't calculated. Intensities are areas, averaged over directions and for a mole of the formula as it's written. A relative one has the largest as 100, and is null where symmetry forbids the line. Brackets give the direction of the field that is absorbed. Only the main shares of the kinetic energy are given.", "The remaining notes are on the crystal's structure and ground state.", "The gap in r²SCAN is typically 20 to 30% too narrow, by our tests."], "caution": "Some of these results are doubtful; see the notes after them.", "values": {"infrared_active_lines": 26, "strongest_line_cm-1": 964, "its_intensity_km_per_mol": 460, "total_intensity_km_per_mol": 1422, "highest_polar_longitudinal_frequency_cm-1": 1027, "lines": [{"frequency_cm-1": 14, "symmetry": "Ag", "relative_intensity": null, "raman_active": true, "kinetic_energy": "O 66%, Mn 24%"}, {"frequency_cm-1": 31, "symmetry": "Au", "relative_intensity": null, "raman_active": false, "kinetic_energy": "O 68%, Mn 32%", "motion": "shifts MnO₄ groups"}, {"frequency_cm-1": 34, "symmetry": "B2u (∥ b)", "relative_intensity": 4, "raman_active": false, "kinetic_energy": "O 58%, Rb 32%"}, {"frequency_cm-1": 44, "symmetry": "B3g", "relative_intensity": null, "raman_active": true, "kinetic_energy": "Rb 84%, O 16%"}, {"frequency_cm-1": 48, "symmetry": "B1g", "relative_intensity": null, "raman_active": true, "kinetic_energy": "Rb 69%, O 16%"}, {"frequency_cm-1": 50, "symmetry": "B2g", "relative_intensity": null, "raman_active": true, "kinetic_energy": "Rb 43%, O 31%, Mn 27%", "motion": "shifts MnO₄ groups"}, {"frequency_cm-1": 51, "symmetry": "Au", "relative_intensity": null, "raman_active": false, "kinetic_energy": "Rb 89%"}, {"frequency_cm-1": 51, "symmetry": "B3u (∥ a)", "relative_intensity": 3, "raman_active": false, "kinetic_energy": "O 60%, Rb 33%"}, {"frequency_cm-1": 53, "symmetry": "Ag", "relative_intensity": null, "raman_active": true, "kinetic_energy": "Rb 65%, O 22%"}, {"frequency_cm-1": 64, "symmetry": "B3u (∥ a)", "relative_intensity": 0, "raman_active": false, "kinetic_energy": "O 49%, Mn 36%, Rb 16%", "motion": "shifts MnO₄ groups"}, {"frequency_cm-1": 64, "symmetry": "B2g", "relative_intensity": null, "raman_active": true, "kinetic_energy": "O 69%, Mn 25%"}, {"frequency_cm-1": 74, "symmetry": "B3g", "relative_intensity": null, "raman_active": true, "kinetic_energy": "O 55%, Mn 45%", "motion": "shifts MnO₄ groups"}, {"frequency_cm-1": 74, "symmetry": "B1u (∥ c)", "relative_intensity": 0, "raman_active": false, "kinetic_energy": "O 64%, Mn 22%"}, {"frequency_cm-1": 75, "symmetry": "Ag", "relative_intensity": null, "raman_active": true, "kinetic_energy": "Rb 69%, O 24%"}, {"frequency_cm-1": 80, "symmetry": "B1g", "relative_intensity": null, "raman_active": true, "kinetic_energy": "O 44%, Mn 31%, Rb 26%", "motion": "shifts MnO₄ groups"}, {"frequency_cm-1": 85, "symmetry": "Ag", "relative_intensity": null, "raman_active": true, "kinetic_energy": "O 41%, Mn 33%, Rb 26%", "motion": "shifts MnO₄ groups"}, {"frequency_cm-1": 85, "symmetry": "B1u (∥ c)", "relative_intensity": 0, "raman_active": false, "kinetic_energy": "Rb 86%"}, {"frequency_cm-1": 91, "symmetry": "B3g", "relative_intensity": null, "raman_active": true, "kinetic_energy": "O 94%", "motion": "turns MnO₄ groups"}, {"frequency_cm-1": 94, "symmetry": "Au", "relative_intensity": null, "raman_active": false, "kinetic_energy": "O 86%", "motion": "turns MnO₄ groups"}, {"frequency_cm-1": 95, "symmetry": "B3u (∥ a)", "relative_intensity": 0, "raman_active": false, "kinetic_energy": "Rb 74%, O 16%"}, {"frequency_cm-1": 101, "symmetry": "B1g", "relative_intensity": null, "raman_active": true, "kinetic_energy": "O 96%", "motion": "turns MnO₄ groups"}, {"frequency_cm-1": 101, "symmetry": "B1u (∥ c)", "relative_intensity": 6, "raman_active": false, "kinetic_energy": "Rb 52%, O 26%, Mn 22%"}, {"frequency_cm-1": 101, "symmetry": "B2g", "relative_intensity": null, "raman_active": true, "kinetic_energy": "Rb 85%"}, {"frequency_cm-1": 103, "symmetry": "B2g", "relative_intensity": null, "raman_active": true, "kinetic_energy": "Rb 62%, O 21%, Mn 17%"}, {"frequency_cm-1": 105, "symmetry": "B2u (∥ b)", "relative_intensity": 4, "raman_active": false, "kinetic_energy": "O 65%, Rb 26%", "motion": "turns MnO₄ groups"}, {"frequency_cm-1": 107, "symmetry": "B3g", "relative_intensity": null, "raman_active": true, "kinetic_energy": "O 88%", "motion": "turns MnO₄ groups"}, {"frequency_cm-1": 110, "symmetry": "B1g", "relative_intensity": null, "raman_active": true, "kinetic_energy": "O 98%", "motion": "turns MnO₄ groups"}, {"frequency_cm-1": 115, "symmetry": "Au", "relative_intensity": null, "raman_active": false, "kinetic_energy": "O 90%", "motion": "turns MnO₄ groups"}, {"frequency_cm-1": 119, "symmetry": "B2g", "relative_intensity": null, "raman_active": true, "kinetic_energy": "O 74%, Mn 21%"}, {"frequency_cm-1": 119, "symmetry": "B1u (∥ c)", "relative_intensity": 1, "raman_active": false, "kinetic_energy": "O 75%, Mn 19%", "motion": "turns MnO₄ groups"}, {"frequency_cm-1": 123, "symmetry": "B3u (∥ a)", "relative_intensity": 6, "raman_active": false, "kinetic_energy": "O 52%, Rb 36%"}, {"frequency_cm-1": 125, "symmetry": "Ag", "relative_intensity": null, "raman_active": true, "kinetic_energy": "O 52%, Rb 30%, Mn 18%"}, {"frequency_cm-1": 126, "symmetry": "B2u (∥ b)", "relative_intensity": 0, "raman_active": false, "kinetic_energy": "O 100%", "motion": "turns MnO₄ groups"}, {"frequency_cm-1": 373, "symmetry": "B1u (∥ c)", "relative_intensity": 0, "raman_active": false, "kinetic_energy": "O 99%", "motion": "bends MnO₄ groups"}, {"frequency_cm-1": 376, "symmetry": "B2g", "relative_intensity": null, "raman_active": true, "kinetic_energy": "O 99%", "motion": "bends MnO₄ groups"}, {"frequency_cm-1": 377, "symmetry": "Ag", "relative_intensity": null, "raman_active": true, "kinetic_energy": "O 100%", "motion": "bends MnO₄ groups"}, {"frequency_cm-1": 380, "symmetry": "B1g", "relative_intensity": null, "raman_active": true, "kinetic_energy": "O 100%", "motion": "bends MnO₄ groups"}, {"frequency_cm-1": 380, "symmetry": "B3u (∥ a)", "relative_intensity": 0, "raman_active": false, "kinetic_energy": "O 99%", "motion": "bends MnO₄ groups"}, {"frequency_cm-1": 382, "symmetry": "B3g", "relative_intensity": null, "raman_active": true, "kinetic_energy": "O 100%", "motion": "bends MnO₄ groups"}, {"frequency_cm-1": 382, "symmetry": "B2u (∥ b)", "relative_intensity": 0, "raman_active": false, "kinetic_energy": "O 100%", "motion": "bends MnO₄ groups"}, {"frequency_cm-1": 385, "symmetry": "Au", "relative_intensity": null, "raman_active": false, "kinetic_energy": "O 100%", "motion": "bends MnO₄ groups"}, {"frequency_cm-1": 419, "symmetry": "B2u (∥ b)", "relative_intensity": 0, "raman_active": false, "kinetic_energy": "O 77%, Mn 23%", "motion": "bends MnO₄ groups"}, {"frequency_cm-1": 419, "symmetry": "Au", "relative_intensity": null, "raman_active": false, "kinetic_energy": "O 78%, Mn 22%", "motion": "bends MnO₄ groups"}, {"frequency_cm-1": 420, "symmetry": "B1u (∥ c)", "relative_intensity": 0, "raman_active": false, "kinetic_energy": "O 80%, Mn 20%", "motion": "bends MnO₄ groups"}, {"frequency_cm-1": 424, "symmetry": "B2g", "relative_intensity": null, "raman_active": true, "kinetic_energy": "O 79%, Mn 21%", "motion": "bends MnO₄ groups"}, {"frequency_cm-1": 427, "symmetry": "B3u (∥ a)", "relative_intensity": 0, "raman_active": false, "kinetic_energy": "O 78%, Mn 22%", "motion": "bends MnO₄ groups"}, {"frequency_cm-1": 428, "symmetry": "B1g", "relative_intensity": null, "raman_active": true, "kinetic_energy": "O 79%, Mn 21%", "motion": "bends MnO₄ groups"}, {"frequency_cm-1": 429, "symmetry": "Ag", "relative_intensity": null, "raman_active": true, "kinetic_energy": "O 79%, Mn 21%", "motion": "bends MnO₄ groups"}, {"frequency_cm-1": 430, "symmetry": "B3g", "relative_intensity": null, "raman_active": true, "kinetic_energy": "O 79%, Mn 21%", "motion": "bends MnO₄ groups"}, {"frequency_cm-1": 433, "symmetry": "B1u (∥ c)", "relative_intensity": 0, "raman_active": false, "kinetic_energy": "O 79%, Mn 21%", "motion": "bends MnO₄ groups"}, {"frequency_cm-1": 435, "symmetry": "B3u (∥ a)", "relative_intensity": 2, "raman_active": false, "kinetic_energy": "O 78%, Mn 22%", "motion": "bends MnO₄ groups"}, {"frequency_cm-1": 436, "symmetry": "Ag", "relative_intensity": null, "raman_active": true, "kinetic_energy": "O 79%, Mn 21%", "motion": "bends MnO₄ groups"}, {"frequency_cm-1": 437, "symmetry": "B2g", "relative_intensity": null, "raman_active": true, "kinetic_energy": "O 81%, Mn 19%", "motion": "bends MnO₄ groups"}, {"frequency_cm-1": 938, "symmetry": "B3u (∥ a)", "relative_intensity": 0, "raman_active": false, "kinetic_energy": "O 100%", "motion": "stretches Mn–O symmetrically"}, {"frequency_cm-1": 938, "symmetry": "B1u (∥ c)", "relative_intensity": 2, "raman_active": false, "kinetic_energy": "O 99%", "motion": "stretches Mn–O symmetrically"}, {"frequency_cm-1": 938, "symmetry": "Ag", "relative_intensity": null, "raman_active": true, "kinetic_energy": "O 100%", "motion": "stretches Mn–O symmetrically"}, {"frequency_cm-1": 939, "symmetry": "B2g", "relative_intensity": null, "raman_active": true, "kinetic_energy": "O 100%", "motion": "stretches Mn–O symmetrically"}, {"frequency_cm-1": 964, "symmetry": "B2u (∥ b)", "relative_intensity": 100, "raman_active": false, "kinetic_energy": "O 68%, Mn 32%", "motion": "stretches Mn–O antisymmetrically"}, {"frequency_cm-1": 964, "symmetry": "Au", "relative_intensity": null, "raman_active": false, "kinetic_energy": "O 68%, Mn 32%", "motion": "stretches Mn–O antisymmetrically"}, {"frequency_cm-1": 974, "symmetry": "Ag", "relative_intensity": null, "raman_active": true, "kinetic_energy": "O 68%, Mn 32%", "motion": "stretches Mn–O antisymmetrically"}, {"frequency_cm-1": 975, "symmetry": "B1g", "relative_intensity": null, "raman_active": true, "kinetic_energy": "O 68%, Mn 32%", "motion": "stretches Mn–O antisymmetrically"}, {"frequency_cm-1": 977, "symmetry": "B3u (∥ a)", "relative_intensity": 50, "raman_active": false, "kinetic_energy": "O 69%, Mn 31%", "motion": "stretches Mn–O antisymmetrically"}, {"frequency_cm-1": 978, "symmetry": "B3g", "relative_intensity": null, "raman_active": true, "kinetic_energy": "O 68%, Mn 32%", "motion": "stretches Mn–O antisymmetrically"}, {"frequency_cm-1": 980, "symmetry": "B1u (∥ c)", "relative_intensity": 91, "raman_active": false, "kinetic_energy": "O 69%, Mn 31%", "motion": "stretches Mn–O antisymmetrically"}, {"frequency_cm-1": 990, "symmetry": "B2g", "relative_intensity": null, "raman_active": true, "kinetic_energy": "O 68%, Mn 32%", "motion": "stretches Mn–O antisymmetrically"}, {"frequency_cm-1": 992, "symmetry": "Ag", "relative_intensity": null, "raman_active": true, "kinetic_energy": "O 68%, Mn 32%", "motion": "stretches Mn–O antisymmetrically"}, {"frequency_cm-1": 1000, "symmetry": "B3u (∥ a)", "relative_intensity": 38, "raman_active": false, "kinetic_energy": "O 69%, Mn 31%", "motion": "stretches Mn–O antisymmetrically"}, {"frequency_cm-1": 1009, "symmetry": "B2g", "relative_intensity": null, "raman_active": true, "kinetic_energy": "O 69%, Mn 31%", "motion": "stretches Mn–O antisymmetrically"}, {"frequency_cm-1": 1024, "symmetry": "B1u (∥ c)", "relative_intensity": 1, "raman_active": false, "kinetic_energy": "O 68%, Mn 32%", "motion": "stretches Mn–O antisymmetrically"}]}, "structure": {"cell": {"a": 9.574, "b": 5.62, "c": 7.626}, "sites": [["Rb", "4c", 0.1904, 0.25, 0.1513], ["Mn", "4c", 0.0467, 0.25, 0.7058], ["O", "4c", 0.1427, 0.25, 0.5354], ["O", "4c", 0.3855, 0.25, 0.8469], ["O", "8d", 0.0795, 0.0185, 0.8203]], "relaxed_in": "r²SCAN", "starting_structure": "a measured one from the Crystallography Open Database"}, "ground_state": {"method": "r²SCAN", "program": "dft", "energy_above_hull_meV_per_atom": 12, "magnetic_order": "none"}, "notes_on_the_results": {"notes": ["The second strongest line, at 980 cm⁻¹, is 91% as strong as the strongest, so a small error could make them change places.", "The Born charges, as means over directions and each element's atoms, are 1.34 for Rb, 2.41 for Mn and −0.94 for O. A line's dipole needn't follow from the mean Born charges, since their principal values run from −2.05 to −0.34 for O.", "The polar mode at 34 cm⁻¹ is so soft that a small error in the forces would move it far.", "The lowest vibration at Γ, at 14 cm⁻¹, is too near zero to tell whether the crystal would distort."]}, "run_times": {"this_property": ["r²SCAN DFPT Γ-point phonons, permittivity and Born charges with their ground state (24 atoms, 54 k-points, further k-points of its own for the field's response): 83 s on 16 vCPUs (AMD EPYC)."]}}